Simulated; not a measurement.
{"fragment": "CH3CH2CH", "formula": "C3H6", "face": "RuAl(100)", "about": "Part of a network of reactions for the thermal atomic layer deposition of RuAl on itself. The slab was cut from the crystal at rev-vdW-DF2's lattice (a = 2.993 Å), and is 8.8 Å thick, with its lowest 57% of atoms held and Al outermost. In rev-vdW-DF2 it had the lowest surface energy of 8 endings of 5 low-index faces that aren't polar, each in its smallest cell, at chemical potentials midway between those of the film's equilibria with its two neighbouring solids. In rev-vdW-DF2's tests of this slab with Cl, CO and an adatom, a finer k-mesh than the energies' moved an energy of adsorption by up to 0.02 eV (0.9%), a wider cell (where the site was the same) by 0.02 eV (0.9%), and more held layers by 0.02 eV (1.2%), where the percentages are of those energies' mean size.", "method": "Plane-wave PAW DFT. rev-vdW-DF2 made the structures and vibrations, from starts that learned potentials proposed, and r²SCAN+rVV10, optB88-vdW and RPBE are single points on those structures. optB88-vdW is close kin to rev-vdW-DF2, so their agreement shows little, and RPBE has no dispersion, so it binds large fragments too weakly. A star marks what is adsorbed. Each fragment is alone in its cell on a clean face, where a film that grows is crowded and rough. Energies are electronic, with no zero-point energy unless they say so. The slab is Al48Ru36, with its lowest 48 atoms held, in a cell of 1.07 nm² by 27.5 Å, with a dipole correction. Its k-mesh is 2×2 shifted for structures and 3×3 for energies, which are extrapolated from a Gaussian smearing of 0.2 eV. Each energy had a search for lower electronic states. rev-vdW-DF2's also tested for a magnet, and the other methods have spin only where it found one. Free molecules and solids were relaxed in rev-vdW-DF2 too, in cells and meshes of their own, and each method has one cutoff for them and the slab. Atoms count as bonded within 1.22 times the sum of their covalent radii plus 0.1 Å, and hollows of different stacking aren't told apart. Wavenumbers are with the slab held still, so by the reduced mass the stretch of a bond to one of its atoms is too low, by up to about half where that atom is much the lighter.", "search": "The learned potential PET-MAD relaxed 112 starts, which were made by docking it at random sites. It then tried 64 changes to the lowest. Another learned potential relaxed 144 more starts. DFT relaxed 4 of the proposed structures.", "known_errors": ["Against 9 binding energies of H, O and small molecules on Ru, Rh and Ir, derived from measurements, the mean absolute error was 0.33 eV (29% of the mean size) in rev-vdW-DF2, 0.49 (43%) in r²SCAN+rVV10, 0.33 (29%) in optB88-vdW and 0.29 (25%) in RPBE. In rev-vdW-DF2, all of them were too strong. RPBE's error is mostly that of NH₃ and two alkanes, which it binds too weakly or not at all. In rev-vdW-DF2, 7 differences between them of over 0.2 eV (0.61 on average) were 25% off, and 100% had the right sign. So rev-vdW-DF2 missed our pass mark (0.2 eV and 25%, with differences under 50% off and 85% right in sign). Trends between faces are barely tested. No measured case had a halogen, a precursor or a large ligand, or was on Mo or a compound.", "A random 75 early fragments were searched again, about three times as hard and from another seed. In rev-vdW-DF2 that found a state over 0.1 eV lower (3% of a mean formation energy) in 6 of them, by at most 0.8 eV. The larger ones among them had had about 50 to 65 starts on PET-MAD, where later ones have 112."], "formation_energy_eV": {"reaction": "3 CH4(g) → CH3CH2CH* + 3 H2(g)", "rev-vdW-DF2": 2.3, "r²SCAN+rVV10": 2.77, "optB88-vdW": 2.19, "RPBE": 3.07, "range": "0.88 eV, 34% of their mean size (0.58 eV without RPBE)", "signs": "agree"}, "in_rev-vdW-DF2": {"bonded": "C to 2 Al", "bonds_to_the_slab_Å": {"C1–Al(s)": [2.04, 2.05]}, "own_bonds_Å": {"C1–H2": 1.11, "C1–C3": 1.52, "C3–H4": 1.11, "C3–H5": 1.12, "C3–C6": 1.53, "C6–H7": 1.1, "C6–H8": 1.1, "C6–H9": 1.1}, "bader_charge_e": -1.4, "bader_charges_e": {"C1": -1.26, "H2": -0.04, "C3": 0.06, "H4": -0.03, "H5": -0.08, "C6": 0.02, "H7": -0.02, "H8": -0.04, "H9": -0.01}, "work_function_eV": {"clean": 3.36, "with_it": 3.75}, "largest_move_of_a_slab_atom_Å": 0.27, "wavenumbers_cm-1": "57 71 113 211 234 285 411 521 702 751 875 959 1029 1044 1163 1246 1273 1346 1403 1434 1442 2763 2863 2883 2911 2972 2988", "poses_and_their_eV_above_it_on_the_structures_mesh": [["C to 2 Al", 0.0], ["C to 2 Al", 0.19], ["C to 2 Al and 1 Ru", 0.27]], "structure_Å": "C1 0.00 0.00 1.76; H2 -0.55 -0.83 2.26; C3 0.62 0.93 2.80; H4 -0.16 1.35 3.47; H5 1.07 1.81 2.29; C6 1.71 0.27 3.65; H7 2.13 0.96 4.40; H8 2.53 -0.09 3.02; H9 1.30 -0.60 4.19; Al(s) -1.14 0.74 0.23; Al(s) 1.13 -0.77 0.24"}, "run_times": ["a search for a fragment's poses with the learned potential PET-MAD (93 atoms): 422 s on 16 vCPUs (AMD EPYC).", "relaxations with a learned potential, and not DFT (93 atoms): 22 s on one shared H100.", "rev-vdW-DF2 relaxation of a slab, 5 runs (84 to 93 atoms): 28 to 239 s each on 16 vCPUs (AMD EPYC).", "rev-vdW-DF2 single point on a slab, with a search for lower electronic states, 3 runs (84 to 93 atoms): 16 to 289 s each on 16 vCPUs (AMD EPYC).", "r²SCAN+rVV10 single point on a slab, with a search for lower electronic states, 2 runs (84 to 93 atoms): 105 to 161 s each on 16 vCPUs (AMD EPYC).", "optB88-vdW single point on a slab, with a search for lower electronic states, 2 runs (84 to 93 atoms): 30 to 48 s each on 16 vCPUs (AMD EPYC).", "RPBE single point on a slab, with a search for lower electronic states, 2 runs (84 to 93 atoms): 25 to 53 s each on 16 vCPUs (AMD EPYC).", "rev-vdW-DF2 force constants of an adsorbate by finite differences in the DFT code, 2 runs (93 atoms): 468 to 478 s each on 16 vCPUs (AMD EPYC)."]}